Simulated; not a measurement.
{"formula": "Ca3SiO5", "space_group": "R3m", "property": "spin–orbit splittings at the band edges", "method": {"name": "r²SCAN with spin–orbit coupling", "program": "dft", "known_error": "In our tests on 11 semiconductors with no atom heavier than tellurium, r²SCAN's split-off energies were typically 5% under the measured ones (in Carrier and Wei, arXiv:cond-mat/0403409), while its gaps are usually too narrow, and its spin splittings have had only one test against measurement (Sakano et al., arXiv:1205.3005)."}, "notes": ["The bands, and so the gap, were made self-consistent with spin–orbit coupling, with no atom moved.", "The remaining notes are on the crystal's structure and ground state.", "The gap in r²SCAN is typically 20 to 30% too narrow, by our tests."], "values": {"r²SCAN_gap_without_the_coupling_eV": 4.29, "r²SCAN_gap_with_the_coupling_eV": 4.29, "valence_top_at": "Γ", "conduction_bottom_at": "Γ", "valence_spin_splitting_meV": 0, "valence_spin_splitting_coefficient_α_eV_Å": "under 0.05", "conduction_spin_splitting_meV": 0, "conduction_spin_splitting_coefficient_α_eV_Å": "under 0.05"}, "structure": {"cell": {"a": 7.028, "c": 25.458}, "sites": [["Ca", "9b", 0.158, 0.842, 0], ["Ca", "9b", 0.1745, 0.8255, 0.5463], ["Ca", "9b", 0.1749, 0.8251, 0.7792], ["Si", "3a", 0, 0, 0.2274], ["Si", "3a", 0, 0, 0.4492], ["Si", "3a", 0, 0, 0.6608], ["O", "3a", 0, 0, 0.0657], ["O", "3a", 0, 0, 0.291], ["O", "3a", 0, 0, 0.3862], ["O", "3a", 0, 0, 0.5955], ["O", "3a", 0, 0, 0.8141], ["O", "3a", 0, 0, 0.9413], ["O", "9b", 0.1256, 0.8744, 0.6833], ["O", "9b", 0.2061, 0.7939, 0.8748], ["O", "9b", 0.2084, 0.7916, 0.1393]], "relaxed_in": "r²SCAN", "starting_structure": "a calculated one from the Materials Project"}, "ground_state": {"method": "r²SCAN", "program": "dft", "energy_above_hull_meV_per_atom": 60, "magnetic_order": "none"}, "notes_on_the_results": {"notes": ["Without the coupling, neither edge is a threefold level that lies clear of the other bands, so no split-off energy is given.", "Spins at the valence edge: the band's two branches lie within 1 meV of each other. Near Γ they have no splitting that is linear in k, or one with a coefficient under 0.05 eV Å.", "Spins at the conduction edge: the band's two branches lie within 1 meV of each other. Near Γ they have no splitting that is linear in k, or one with a coefficient under 0.05 eV Å.", "The remaining notes are on the crystal's structure and ground state.", "Another structure of this formula, one from the Materials Project in space group P-1, lies 44 meV per atom below the crystal."]}, "run_times": {"this_property": ["r²SCAN+SOC single point with band energies (27 atoms, 36 k-points, with a search for the band edges): 7.5 min on 16 vCPUs (AMD EPYC)."]}}